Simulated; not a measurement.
{"formula": "BaAu2GeS4", "space_group": "I222", "property": "large polarons", "method": {"name": "r²SCAN+rVV10, by Fröhlich's model and Feynman's solution of it, from the band masses, the Born charges and the vibrations at Γ, with the response to a field in r²SCAN", "program": "dft", "known_error": "In our tests on six simple semiconductors and halides, the electrons' coupling lay within 20% of the value that follows from measurements in five (listed by Devreese, arXiv:cond-mat/0004497) and was half of it in CuCl (whose measured phonon we took from memory), and holes, edges of d or f bands and compounds of Pb, Bi or Po weren't tested."}, "notes": ["Spin–orbit coupling is left out. Where an edge is made of the levels of Au, other than s levels, it can change that carrier's mass severalfold, and the other values change with the mass.", "Masses are in electron masses, at the polar phonons' energy from each band edge, and α is the Fröhlich coupling. The model leaves out short-range forces, which can trap a carrier whatever its α.", "Here k is in the reciprocal vectors of the cell that is given."], "caution": "Some of these results are doubtful; see the notes after them.", "values": {"electron_frohlich_coupling": null, "electron_polaron_binding_meV": null, "electron_polaron_mass_m_e": null, "hole_frohlich_coupling": null, "hole_polaron_binding_meV": null, "hole_polaron_mass_m_e": null, "mean_longitudinal_polar_phonon_meV": null}, "structure": {"cell": {"a": 6.365, "b": 7.697, "c": 8.048}, "sites": [["Ba", "2a", 0, 0, 0], ["Au", "4j", 0, 0.5, 0.1805], ["Ge", "2c", 0, 0, 0.5], ["S", "8k", 0.1976, 0.1696, 0.6636]], "relaxed_in": "r²SCAN+rVV10", "starting_structure": "a calculated one, made by putting other elements into a structure from the Materials Project or the Crystallography Open Database and relaxing it with the learned potential PET-OMat"}, "ground_state": {"method": "r²SCAN+rVV10", "program": "dft", "energy_above_hull_meV_per_atom": 16, "magnetic_order": "none"}, "notes_on_the_results": {"notes": ["A polar vibration is so soft that the coupling depends on small errors in the forces. The lowest polar one lies at 38 cm⁻¹, and its kinetic energy is 55% Ba, 30% Au and 14% S. Adding (2.5 meV)² to the square of each vibration's energy changes the coupling by more than our limit of 8%.", "ε∞ is 6.25 and ε₀ is 11.6, and 1/ε∞ − 1/ε₀, as a mean over directions, is 0.0734. The longitudinal polar modes that screen most lie between 6 and 48 meV. One mean stands for them only roughly. Of all this, only ε∞ counts as a value.", "Electrons, at Γ: the conductivity mass is 0.32, and α uses ⟨√m⟩² = 0.32. Summed over the polar modes, α is 1.36, and with a mean phonon of 15 meV the length √(ħ/2mω) is 27.7 Å. The polaron is bound by 21.1 meV, and its mass is 0.41. None of these numbers for the electrons counts as a value, since they rest on that soft vibration.", "Holes, at the zone-boundary point k = (0, 0, 1): the conductivity mass is 0.49, and α uses ⟨√m⟩² = 0.55. Summed over the polar modes, α is 1.75, and with a mean phonon of 15 meV the length √(ħ/2mω) is 21.3 Å. The polaron is bound by 27.3 meV, and its mass is 0.73. With the band's anisotropy, the coupling is taken to add to the polaron's mass as α = 2.09 would in a round band. By direction and band, the masses run from about 0.30 to 1.7 or more, so one mass stands for them only roughly. None of these numbers for the holes counts as a value, since they rest on that soft vibration.", "With so narrow a calculated gap, ε∞ and a light band's mass can be far off, and the polarons' values with them.", "The remaining notes are on the crystal's structure and ground state.", "The crystal lies 16 meV per atom above another structure of this formula, one built by analogy with a form of BaAu₂SnS₄, in space group C222_1.", "At its size, the gap in r²SCAN+rVV10 is typically 20 to 40% too narrow, by our tests, and can be under half the real one."]}, "run_times": {"this_property": ["r²SCAN+rVV10 finite-difference Γ-point phonons with their ground state (8 atoms, 5×5×5 k-mesh): 46 s on 16 vCPUs (AMD EPYC).", "r²SCAN DFPT permittivity and Born charges with their ground state (8 atoms, 5×5×5 k-mesh, further k-points of its own for the field's response): 24 s on 16 vCPUs (AMD EPYC).", "r²SCAN+rVV10 single point with band energies, 2 runs (8 atoms, 45 k-points, bands at 56 k-points): 27 to 31 s each on 4 vCPUs (Intel Xeon).", "Together these used 23 vCPU-minutes."]}}